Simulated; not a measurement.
{"formula": "Y3Tl5", "space_group": "Cmcm", "property": "orbital make-up of the electronic states", "method": {"name": "r²SCAN, with Löwdin's projections of the states", "program": "our DFT code", "known_error": "In our tests on 61 crystals, our DFT code and VASP agreed within 0.05 eV on a centre and 1 point on a share nine times in ten, but another choice of orbitals often changes a share by 10 to 60% of itself, and typically moves a centre by 0.1 eV, or by 0.3 for an early metal's d and 0.7 for a metal's p."}, "notes": ["Our DFT code projects the states on free atoms' orbitals, made orthogonal by Löwdin's method, and our own script averages over energy, so counts and shares are approximate.", "A shell's centre is the mean energy of the middle 80% of its filled states, over all its element's atoms, and its marks are the means around their 10% and 90% points. Its count includes its share of the bonds, so a formally empty shell has one too.", "Energies are from the Fermi level, and states are counted down to −17 eV. A shell may have gaps between its marks, so its centre is a mean and needn't be a level. Weight in a distant band can pull a mark far out, and the centre too.", "Densities of states are of both spins, and are converged to about 5%, except beside narrow peaks and in dips. Those at the Fermi level are averaged over about 0.1 eV, so beside a steep edge they take in its tail.", "The rest of the states lies in shells that aren't named, such as most elements' outer s, or in no orbital, as between the atoms. Most metals' empty p shells aren't projected on, so their neighbours' counts and shares take in part of that weight.", "The d shell of Y is wide enough to take in part of the neighbours' states, so its weight in the filled states and at the Fermi level can be too high.", "These states are calculated without spin–orbit coupling, which would split Tl 6p."], "structure": {"cell": {"a": 10.023, "b": 8.119, "c": 10.487}, "sites": [["Y", "4c", 0, 0.119, 0.25], ["Y", "8e", 0.2953, 0, 0], ["Tl", "4c", 0, 0.5056, 0.25], ["Tl", "8f", 0, 0.1955, 0.539], ["Tl", "8g", 0.2199, 0.7932, 0.25]], "relaxed_in": "r²SCAN", "starting_structure": "a calculated one from the Materials Project"}, "values": {"filled_shells": {"Y 4d": {"electrons_per_atom": 2.0, "centre_eV": -2.02, "lower_mark_eV": -7.3, "upper_mark_eV": -0.3}, "Tl 6s": {"electrons_per_atom": 1.3, "centre_eV": -6.72, "lower_mark_eV": -9.2, "upper_mark_eV": -3.6}, "Tl 6p": {"electrons_per_atom": 2.0, "centre_eV": -2.53, "lower_mark_eV": -7.6, "upper_mark_eV": -0.6}}, "states_at_the_fermi_level_per_eV_per_atom": 0.49, "mean_states_per_eV_per_atom_in_ranges_from_the_fermi_level": {"−1.5 to 0 eV": 0.63, "−0.3 to 0 eV": 0.53, "0 to 0.3 eV": 0.49, "0 to 1.5 eV": 0.53}, "shares_at_the_fermi_level_percent": {"Y 4d": 56, "Tl 6p": 36, "Tl 6s": 5, "the rest": 4}, "states_at_the_fermi_level_per_eV_per_atom_of_its_element": {"Y 4d": 0.73, "Tl 6s": 0.036, "Tl 6p": 0.28}}, "ground_state": {"method": "r²SCAN", "program": "our DFT code", "energy_above_hull_meV_per_atom": 0, "magnetic_order": "none"}, "notes_on_the_results": {"notes": ["Within 1.5 eV of the Fermi level the density of states, per eV and atom and averaged over about 0.1 eV, is highest (0.81) at −1.45 eV. Within 1.5 eV of the Fermi level it is lowest (0.42) at +0.30 eV."]}, "run_times": {"this_property": ["Our DFT code, r²SCAN single point with density of states (16 atoms, 144 k-points, 847-point k-mesh for the density of states): 47 s on 16 vCPUs (AMD EPYC)."]}}